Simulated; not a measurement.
{"formula": "Zr2MoRu", "space_group": "P4/mmm", "property": "Bader charges", "method": {"name": "r²SCAN, with Bader's analysis of the density", "program": "our DFT code", "known_error": "In our tests on over 100 crystals, our DFT code's and VASP's mean charges of an element differed by 0.01 e in the median, and by about 0.3 e at most, in perchlorates, where our DFT code's match a calculation with all the electrons."}, "notes": ["A Bader charge is not an oxidation state: in a salt it's usually smaller, and in an alloy it also counts how the atoms share the space.", "Our own script averages the atoms' charges, and gives any maximum of the density on a bond between two like atoms of a non-metal or metalloid to those atoms.", "Electrons between the atoms, as in an electride, count as an atom's unless the density has a maximum there."], "structure": {"cell": {"a": 3.281, "c": 6.663}, "sites": [["Zr", "2g", 0, 0, 0.2548], ["Mo", "1c", 0.5, 0.5, 0], ["Ru", "1d", 0.5, 0.5, 0.5]], "relaxed_in": "r²SCAN", "starting_structure": "a calculated one from the Alexandria database"}, "values": {"mean_charges_e": {"Zr": 1.31, "Mo": -1.08, "Ru": -1.53}, "mean_basin_volumes_Å3": {"Zr": 13.9, "Mo": 21.8, "Ru": 22.0}}, "ground_state": {"method": "r²SCAN", "program": "our DFT code", "energy_above_hull_meV_per_atom": 98, "magnetic_order": "none"}, "run_times": {"this_property": ["Our DFT code, r²SCAN single point with Bader charges (4 atoms, 2,744 k-points): 18 s on 4 vCPUs (AMD EPYC)."]}}